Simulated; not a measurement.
{"formula": "NiCu2Zn", "space_group": "P4/mmm", "property": "vacancy", "of": {"defect": "Zn vacancy", "charge": 0}, "method": {"name": "r²SCAN supercell, relaxed in a fixed cell", "program": "dft", "known_error": "In 25 pure metals the vacancy's energy was 0.3 eV from the measured one on average and up to 1.1 eV off; no alloy or metallic compound was checked, and of magnetic compounds only two oxides, whose O vacancies were 0.3 and 0.9 eV too high."}, "notes": ["It is in a supercell of 64 atoms that repeats every 10.0 Å.", "In the compound the chemical potential of Zn is at most its element's, and wherever it is lower, the vacancy costs less by as much."], "structure": {"cell": {"a": 3.543, "c": 3.665}, "sites": [["Ni", "1a", 0, 0, 0], ["Cu", "2e", 0, 0.5, 0.5], ["Zn", "1c", 0.5, 0.5, 0]], "relaxed_in": "r²SCAN", "starting_structure": "a measured one from the Crystallography Open Database"}, "values": {"formation_energy_with_its_atom_put_in_its_element_eV": 1.92, "the_same_with_no_atom_moved_eV": 2.0, "element_as": "hcp Zn (space group P6_3/mmc)", "change_of_net_moment_muB": 0.0}, "ground_state": {"method": "r²SCAN", "program": "dft", "energy_above_hull_meV_per_atom": 6, "magnetic_order": "none"}, "notes_on_the_results": {"notes": ["Relaxing moves the nearest atoms: 4 Ni by 0.02 Å outwards; 8 Cu by 0.06 Å inwards.", "A learned potential (PET-OMat) gave DFT its first guess, and found no other low minimum by pushing the atoms around this vacancy."]}, "run_times": {"this_property": ["The learned potential PET-OMat, relaxations of a supercell with a vacancy (63 atoms, 1 defect position): 38 s on 16 vCPUs (AMD EPYC).", "r²SCAN relaxation in a fixed cell (63 atoms, 3×3×3 k-mesh, 4 steps): 43 s on 4 vCPUs (AMD EPYC 9R45).", "r²SCAN relaxation in a fixed cell (64 atoms, 3×3×3 k-mesh, 4 steps): 5 s on one H100 GPU.", "r²SCAN single point, 6 runs: from 3 s (4 atoms, 432 k-points) to 2.2 min (63 atoms, 200 k-points) on 4 vCPUs (AMD EPYC 9R45), summing to 5.5 min.", "Together these used 35 vCPU-minutes and 5 s of an H100.", "Its runs, timed or not, include those on the perfect crystal, but not any shared ones behind its element's energy."]}}